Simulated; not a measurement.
{"formula": "HoPdGe", "space_group": "Imm2", "property": "relaxed structure and formation energy", "method": {"name": "r²SCAN", "program": "our DFT code", "known_error": "On compounds of trivalent lanthanides with 4f in the core in our tests, it missed measured volumes by 1.5% and five formation enthalpies by 0.1 eV per atom on average. Its competing phases and elements may have used any of our builds. Put on one zero, their energies agreed within 0.13 meV per atom in nine of ten, but about one magnetic run in fifty ended in another state."}, "notes": ["A learned potential took the relaxation's first steps, and DFT finished it. No distortion of lower symmetry was looked for, except any that an order of spins or orbitals brings, so the crystal may be unstable against one.", "The hull is built from a list of measured and predicted phases of these elements, in the same method. Most of those were relaxed by a learned potential and then loosely by DFT, which in a few left the potential's cell as it was.", "The states at the Fermi level are averaged over about 0.1 eV.", "A label such as Ho1 counts that element's sites, in the structure's order.", "Ho is calculated as trivalent, with its 4f electrons held in the core, so their moment and levels are left out. Its PAW file is pslibrary's, regenerated with an added f projector that was set by agreement with VASP.", "Holding 4f in the core leaves false steps in formation energy from one lanthanide to the next. The energy above the hull mostly cancels these steps. A frozen 4f shell overstates the lanthanides' contraction."], "values": {"formation_energy_eV_per_atom": -1.062, "energy_above_hull_meV_per_atom": 0, "band_gap_eV": 0.0, "states_at_fermi_level_per_eV_per_atom": 0.36, "unenhanced_sommerfeld_coefficient_mJ_per_K2_per_mol_of_atoms": 0.84, "density_g_per_cm3": 9.97, "volume_Å3_per_atom": 19.09, "magnetic_order_without_4f_moments": "none", "dimensions_of_bonding": 3, "is_polar": true, "nearest_neighbours_Å": {"Pd–Ge": 2.53, "Ho–Pd": 2.93, "Ho–Ge": 2.96}, "neighbours": {"Ho1": "6 Ge (4 at 3.06 and 2 at 3.17 Å), 6 Pd (4 at 3.09 and 2 at 3.11 Å) and 2 Ho at 3.53 Å", "Ho2": "6 Ge (2 at 2.96 and 4 at 2.98 Å), 6 Pd (2 at 3.19 and 4 at 3.22 Å) and 2 Ho at 3.53 Å", "Ho3 and Ho4": "6 Pd at 2.93 to 3.18 Å, 6 Ge at 3.01 to 3.25 Å and 2 Ho at 3.51 to 3.53 Å", "Pd1": "4 Ge (2 at 2.55, 1 at 2.61 and 1 at 2.74 Å) and 6 Ho at 2.98 to 3.22 Å", "Pd2": "4 Ge (2 at 2.54, 1 at 2.57 and 1 at 2.92 Å) and 6 Ho at 3.02 to 3.18 Å", "Pd3": "3 Ge (2 at 2.53 and 1 at 2.55 Å), 6 Ho at 2.93 to 3.19 Å and 1 Pd at 3.03 Å", "Ge1": "3 Pd (2 at 2.53 and 1 at 2.61 Å), 1 Ge at 2.70 Å and 6 Ho at 2.98 to 3.18 Å", "Ge2": "4 Pd (2 at 2.54, 1 at 2.57 and 1 at 2.74 Å) and 6 Ho at 3.01 to 3.20 Å", "Ge3": "4 Pd (3 at 2.55 and 1 at 2.92 Å) and 6 Ho (1 at 2.96, 4 at 3.06 and 1 at 3.25 Å)"}, "lowest_mixture_of_other_formulas": [{"formula": "Ho3Pd2Ge3", "space_group": "Cmcm", "share_of_atoms": 0.667, "formation_energy_eV_per_atom": -1.035, "structure_is_from": "Alexandria"}, {"formula": "HoPd2Ge", "space_group": "Pnma", "share_of_atoms": 0.333, "formation_energy_eV_per_atom": -0.955, "structure_is_from": "the Materials Project"}], "energy_above_that_mixture_meV_per_atom": -54}, "structure": {"cell": {"a": 4.362, "b": 20.842, "c": 7.56}, "sites": [["Ho", "2a", 0, 0, 0], ["Ho", "2b", 0, 0.5, 0.0814], ["Ho", "4d", 0, 0.1672, 0.0735], ["Ho", "4d", 0, 0.3334, 0.999], ["Pd", "4d", 0, 0.1045, 0.7062], ["Pd", "4d", 0, 0.2669, 0.3658], ["Pd", "4d", 0, 0.4274, 0.7104], ["Ge", "4d", 0, 0.0647, 0.3794], ["Ge", "4d", 0, 0.2359, 0.695], ["Ge", "4d", 0, 0.407, 0.378]], "relaxed_in": "r²SCAN", "before_relaxation": {"source": "a calculated one from the Materials Project", "space_group": "Imm2", "cell": {"a": 4.404, "b": 20.923, "c": 7.634}, "sites": [["Ho", "2a", 0, 0, 0], ["Ho", "2b", 0, 0.5, 0.0838], ["Ho", "4d", 0, 0.167, 0.0779], ["Ho", "4d", 0, 0.3332, 0.9995], ["Pd", "4d", 0, 0.1045, 0.7085], ["Pd", "4d", 0, 0.2676, 0.3674], ["Pd", "4d", 0, 0.4277, 0.7127], ["Ge", "4d", 0, 0.0649, 0.3818], ["Ge", "4d", 0, 0.2358, 0.6968], ["Ge", "4d", 0, 0.4063, 0.3799]]}}, "notes_on_the_results": {"notes": ["The formation energy is relative to hcp Ho (taken without spin, though weak 5d moments would lower that metal by about 20 meV per atom in r²SCAN with 4f frozen), fcc Pd (ferromagnetic in r²SCAN, unlike the real metal; the moments lower that metal by about 10 meV per Pd atom) and diamond Ge.", "Another structure of this formula, one from the Materials Project in space group Pmmn, lies 3 meV per atom below the crystal, which counts as a tie, and has nearly the same volume.", "The relaxed crystal is itself among the listed phases, one from the Materials Project, and the Materials Project or the COD lists a sample in its space group.", "No lower state came from starting with parallel spins."]}, "run_times": {"relaxation_and_ground_state": ["The learned potential PET-OMat, first guess at the structure, which DFT may not use (18 atoms): 9 s on 4 vCPUs (AMD EPYC).", "Our DFT code, r²SCAN single point, 2 runs (18 atoms): 62 s (135 k-points, light settings) and 91 s (36 k-points, spin-polarised) on 4 vCPUs (Intel Xeon).", "Our DFT code, r²SCAN single point, 3 runs (18 atoms): from 15 s (135 k-points, spin-polarised, light settings) to 19 s (288 k-points) on 16 vCPUs (AMD EPYC), summing to 50 s.", "Our DFT code, r²SCAN relaxation (18 atoms, 135 k-points, 6 steps): 41 s on 16 vCPUs (Intel Xeon).", "Our DFT code, r²SCAN single point with band energies (18 atoms, 200 k-points, bands at 142 k-points): 43 s on 16 vCPUs (AMD EPYC).", "Together these used 47 vCPU-minutes."]}}